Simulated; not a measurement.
{"formula": "Te2Se", "space_group": "P6_3mc", "property": "point defect", "of": {"defect": "Sb on Se's site"}, "method": {"name": "HSE06 supercell at one k-point, with the atoms held where r²SCAN+rVV10 left them after a search in PBEsol, and corrected for its size", "program": "VASP 6.6.1, with our DFT code for the band gap and the permittivities, and pydefect 0.10.1 for the correction"}, "notes": ["Charges from +1 to −1 were calculated, in a supercell of 48 atoms whose images lie 10.8 Å apart. There, at one mean-value k-point, away from Γ, VASP relaxed ten defect structures with PBEsol, and then, with r²SCAN+rVV10, the best at each charge that the defect held. A relaxation stops, often at its first step in the second functional, once it is predicted to gain under 4 meV more in the first or 8 meV in the second, and that gain is counted. One that runs out of steps may have up to 50 meV left. The size correction (after Kumagai and Oba) uses a static permittivity of 18 to 194 by axis.", "Only the nearest neighbours are listed, so longer bonds may be left out.", "The remaining notes are on the crystal's structure and ground state.", "Without spin–orbit coupling, a narrow gap in r²SCAN+rVV10 of a compound of Sb, Te, Hg or Tl can be too wide as well as too narrow.", "With spin–orbit coupling a gap in r²SCAN+rVV10 is usually too narrow, so it needn't be nearer the real one than the gap without."], "caution": "Some of these results are doubtful; see the notes after them.", "values": {"host_band_gap_eV": 0.8}, "structure": {"cell": {"a": 4.07, "c": 12.738}, "sites": [["Te", "2a", 0, 0, 0], ["Te", "2b", "1/3", "2/3", 0.1472], ["Se", "2b", "1/3", "2/3", 0.7738]], "relaxed_in": "r²SCAN+rVV10", "starting_structure": "a calculated one from the Open Quantum Materials Database"}, "ground_state": {"method": "r²SCAN+rVV10", "program": "our DFT code", "energy_above_hull_meV_per_atom": 56, "magnetic_order": "none"}, "notes_on_the_results": {"notes": ["VASP then ran HSE06 on two of the defect's structures and on the perfect cell, with the atoms held. Those are the states that were stable in r²SCAN or might become so, and the hybrid hasn't tested any other charge. The valence-band top is the perfect cell's highest level, moved by r²SCAN's step from its k-point to the true top, and the gap of 0.8 eV is HSE06's by our DFT code. These values leave out spin–orbit coupling, which narrows the ground state's gap by 0.31 eV.", "As the Fermi level rises through the gap, the defect's charge seems to go from +1 to −1. (+1/−1) isn't settled: at a charge of 0, the search for a trapped hole found only one that is spread over many atoms, whose depth this method can't give. Whatever that state's energy, the charges +1 and −1 cross 0.36 eV above the valence-band top and 0.44 eV below the conduction-band bottom, so the acceptor level is at least that deep. The charge of +1 may not be stable at all, since the state at a charge of 0 may lie lower.", "Counting from the valence-band top, the study from r²SCAN+rVV10's energies, in the same gap, has (+1/−1) unsettled at 0.19 eV.", "At a charge of −1, it has 6 Te at 2.94 to 3.51 Å, where Se had 3 Te at 2.85 Å, and lies 0.3 Å off the site. At a charge of +1, it has 1 Se at 2.61 Å and 2 Te at 2.88 to 3.05 Å, where Se had 3 Te at 2.85 Å (of which 1 Te is now 3.70 Å away), and lies 0.8 Å off the site, and one Se atom has moved 0.8 Å towards the defect's site.", "In r²SCAN another spin lay about as low at a charge of +1. The hybrid wasn't run with that spin, so such a charge may be more stable than it seems here.", "The remaining notes are on the crystal's structure and ground state.", "The crystal's relaxation began in space group Cmc2_1 with 6 atoms in the primitive cell, and ended within 0.03 Å of the higher symmetry of space group P6_3mc.", "The crystal lies 56 meV per atom above another structure of this formula, one from our own calculations in space group C2, whose strongest bonds, judged by their lengths, form chains."], "on_the_method": {"known_error": "Only two deep acceptors' levels were checked, which were 0.06 and 0.13 eV deeper than measured."}}, "run_times": {"this_property": ["Our DFT code, r²SCAN single point, 2 runs (6 atoms): 11 s (48 k-points) and 18 s (243 k-points) on 4 vCPUs (AMD EPYC).", "Our DFT code, r²SCAN single point with band energies, 4 runs (6 atoms, 128 k-points): from 14 s (bands at 10 k-points) to 35 s (bands at 147 k-points) on 4 vCPUs (AMD EPYC), summing to 93 s.", "Our DFT code, HSE06 single point with band energies (6 atoms, 96 k-points, bands at 9 k-points): 2.6 min on 16 vCPUs (AMD EPYC).", "Our DFT code, r²SCAN single point with band energies (6 atoms, 96 k-points, bands at 4 k-points): 12 s on 4 vCPUs (AMD EPYC).", "Our DFT code, r²SCAN DFPT Γ-point phonons, permittivity and Born charges with their ground state (6 atoms, 243 k-points, 784-point k-mesh for the density and further k-points of its own for the field's response): 1.7 min on 16 vCPUs (AMD EPYC).", "pydefect, finite-size charge corrections, 12 runs: 3 s each on 4 vCPUs (AMD EPYC), summing to 36 s.", "Its runs, timed or not, include those on the perfect crystal, and the semilocal search for the defect's structures."]}}